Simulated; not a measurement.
{"formula": "BiPO4", "space_group": "P2_1/m", "property": "infrared spectrum", "method": {"name": "r²SCAN, from the harmonic vibrations at Γ and the Born charges", "program": "dft", "known_error": "In our tests of r²SCAN on 200 measured infrared and Raman lines of 41 crystals, half of the frequencies were within 1.6% and nine in ten within 7%, soft ones worst, but no intensity was compared with a measurement."}, "notes": ["By symmetry, the optical modes are 11Ag + 7Bg, seen in Raman spectra alone; and 6Au + 9Bu, seen in infrared spectra alone.", "Only a few kinds of bond are examined in naming a mode's motion, so it may also stretch others.", "The lines are at their harmonic, transverse frequencies. Stability away from Γ wasn't calculated. Intensities are areas, averaged over directions and for a mole of the formula as it's written. A relative one has the largest as 100, and is null where symmetry forbids the line. Brackets give the direction of the field that is absorbed. Only the main shares of the kinetic energy are given.", "The values leave out spin–orbit coupling.", "The remaining notes are on the crystal's structure and ground state.", "With spin–orbit coupling a gap in r²SCAN is usually too narrow, so it needn't be nearer the real one than the gap without."], "caution": "Some of these results are doubtful; see the notes after them.", "structure": {"cell": {"a": 4.729, "b": 7.105, "c": 4.883, "beta": 96.7}, "sites": [["Bi", "2e", 0.1627, 0.25, 0.1398], ["P", "2e", 0.6933, 0.25, 0.6259], ["O", "2e", 0.3675, 0.25, 0.605], ["O", "2e", 0.7639, 0.25, 0.324], ["O", "4f", 0.1741, 0.5801, 0.2094]], "relaxed_in": "r²SCAN", "starting_structure": "a calculated one from the Materials Project"}, "values": {"infrared_active_lines": 15, "strongest_line_cm-1": 957, "its_intensity_km_per_mol": 1404, "total_intensity_km_per_mol": 6016, "highest_polar_longitudinal_frequency_cm-1": 1164, "lines": [{"frequency_cm-1": 51, "symmetry": "Ag", "relative_intensity": null, "raman_active": true, "kinetic_energy": "Bi 70%, O 20%"}, {"frequency_cm-1": 70, "symmetry": "Ag", "relative_intensity": null, "raman_active": true, "kinetic_energy": "Bi 97%"}, {"frequency_cm-1": 96, "symmetry": "Bg", "relative_intensity": null, "raman_active": true, "kinetic_energy": "Bi 87%"}, {"frequency_cm-1": 103, "symmetry": "Au (∥ b)", "relative_intensity": 34, "raman_active": false, "kinetic_energy": "O 50%, Bi 30%, P 20%", "motion": "shifts PO₄ groups"}, {"frequency_cm-1": 133, "symmetry": "Ag", "relative_intensity": null, "raman_active": true, "kinetic_energy": "O 72%, Bi 16%"}, {"frequency_cm-1": 143, "symmetry": "Bg", "relative_intensity": null, "raman_active": true, "kinetic_energy": "O 79%, P 15%"}, {"frequency_cm-1": 145, "symmetry": "Bu (⊥ b)", "relative_intensity": 48, "raman_active": false, "kinetic_energy": "O 60%, Bi 27%", "motion": "shifts PO₄ groups"}, {"frequency_cm-1": 157, "symmetry": "Bg", "relative_intensity": null, "raman_active": true, "kinetic_energy": "O 87%", "motion": "turns PO₄ groups"}, {"frequency_cm-1": 163, "symmetry": "Bu (⊥ b)", "relative_intensity": 3, "raman_active": false, "kinetic_energy": "O 74%, Bi 17%"}, {"frequency_cm-1": 174, "symmetry": "Ag", "relative_intensity": null, "raman_active": true, "kinetic_energy": "O 76%, P 23%", "motion": "shifts PO₄ groups"}, {"frequency_cm-1": 177, "symmetry": "Au (∥ b)", "relative_intensity": 2, "raman_active": false, "kinetic_energy": "O 100%", "motion": "turns PO₄ groups"}, {"frequency_cm-1": 205, "symmetry": "Au (∥ b)", "relative_intensity": 0, "raman_active": false, "kinetic_energy": "O 98%", "motion": "turns PO₄ groups"}, {"frequency_cm-1": 230, "symmetry": "Ag", "relative_intensity": null, "raman_active": true, "kinetic_energy": "O 76%", "motion": "turns PO₄ groups"}, {"frequency_cm-1": 233, "symmetry": "Bu (⊥ b)", "relative_intensity": 19, "raman_active": false, "kinetic_energy": "O 71%, Bi 17%"}, {"frequency_cm-1": 236, "symmetry": "Bg", "relative_intensity": null, "raman_active": true, "kinetic_energy": "O 87%", "motion": "turns PO₄ groups"}, {"frequency_cm-1": 334, "symmetry": "Au (∥ b)", "relative_intensity": 0, "raman_active": false, "kinetic_energy": "O 100%", "motion": "bends PO₄ groups"}, {"frequency_cm-1": 345, "symmetry": "Bg", "relative_intensity": null, "raman_active": true, "kinetic_energy": "O 100%", "motion": "bends PO₄ groups"}, {"frequency_cm-1": 478, "symmetry": "Ag", "relative_intensity": null, "raman_active": true, "kinetic_energy": "O 98%", "motion": "bends PO₄ groups"}, {"frequency_cm-1": 484, "symmetry": "Bu (⊥ b)", "relative_intensity": 4, "raman_active": false, "kinetic_energy": "O 94%", "motion": "bends PO₄ groups"}, {"frequency_cm-1": 507, "symmetry": "Au (∥ b)", "relative_intensity": 5, "raman_active": false, "kinetic_energy": "O 73%, P 27%", "motion": "bends PO₄ groups"}, {"frequency_cm-1": 537, "symmetry": "Ag", "relative_intensity": null, "raman_active": true, "kinetic_energy": "O 72%, P 28%", "motion": "bends PO₄ groups"}, {"frequency_cm-1": 537, "symmetry": "Bu (⊥ b)", "relative_intensity": 8, "raman_active": false, "kinetic_energy": "O 76%, P 24%", "motion": "bends PO₄ groups"}, {"frequency_cm-1": 551, "symmetry": "Bg", "relative_intensity": null, "raman_active": true, "kinetic_energy": "O 77%, P 22%", "motion": "bends PO₄ groups"}, {"frequency_cm-1": 603, "symmetry": "Ag", "relative_intensity": null, "raman_active": true, "kinetic_energy": "O 65%, P 34%", "motion": "bends PO₄ groups"}, {"frequency_cm-1": 604, "symmetry": "Bu (⊥ b)", "relative_intensity": 31, "raman_active": false, "kinetic_energy": "O 64%, P 35%", "motion": "bends PO₄ groups"}, {"frequency_cm-1": 957, "symmetry": "Au (∥ b)", "relative_intensity": 100, "raman_active": false, "kinetic_energy": "O 58%, P 42%", "motion": "stretches P–O antisymmetrically"}, {"frequency_cm-1": 957, "symmetry": "Bu (⊥ b)", "relative_intensity": 11, "raman_active": false, "kinetic_energy": "O 98%", "motion": "stretches P–O symmetrically"}, {"frequency_cm-1": 965, "symmetry": "Ag", "relative_intensity": null, "raman_active": true, "kinetic_energy": "O 93%", "motion": "stretches P–O"}, {"frequency_cm-1": 980, "symmetry": "Bg", "relative_intensity": null, "raman_active": true, "kinetic_energy": "O 56%, P 43%", "motion": "stretches P–O antisymmetrically"}, {"frequency_cm-1": 989, "symmetry": "Ag", "relative_intensity": null, "raman_active": true, "kinetic_energy": "O 68%, P 32%", "motion": "stretches P–O antisymmetrically"}, {"frequency_cm-1": 999, "symmetry": "Bu (⊥ b)", "relative_intensity": 74, "raman_active": false, "kinetic_energy": "O 62%, P 38%", "motion": "stretches P–O antisymmetrically"}, {"frequency_cm-1": 1050, "symmetry": "Ag", "relative_intensity": null, "raman_active": true, "kinetic_energy": "O 60%, P 40%", "motion": "stretches P–O antisymmetrically"}, {"frequency_cm-1": 1065, "symmetry": "Bu (⊥ b)", "relative_intensity": 88, "raman_active": false, "kinetic_energy": "O 59%, P 41%", "motion": "stretches P–O antisymmetrically"}]}, "ground_state": {"method": "r²SCAN", "program": "dft", "energy_above_hull_meV_per_atom": 0, "magnetic_order": "none"}, "notes_on_the_results": {"notes": ["The second strongest line, at 1065 cm⁻¹, is 88% as strong as the strongest, so a small error could make them change places.", "The Born charges, as means over directions and each element's atoms, are 4.77 for Bi, 3.88 for P and −2.16 for O. A line's dipole needn't follow from the mean Born charges, since their principal values run from −3.55 to −0.91 for O.", "The remaining notes are on the crystal's structure and ground state.", "The crystal's relaxation moved far from the starting structure.", "Without spin–orbit coupling, a wide gap in r²SCAN of an oxide of Bi is typically within about 10% of the measured edge of absorption."]}, "run_times": {"this_property": ["r²SCAN DFPT Γ-point phonons, permittivity and Born charges with their ground state (12 atoms, 60 k-points, further k-points of its own for the field's response): 26 s on 16 vCPUs (AMD EPYC)."]}}